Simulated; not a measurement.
{"formula": "FeC3O3Se", "space_group": "P-1", "property": "orbital make-up of the electronic states", "method": {"name": "r²SCAN+rVV10, with Löwdin's projections of the states", "program": "our DFT code", "known_error": "In our tests on 61 crystals, our DFT code and VASP agreed within 0.05 eV on a centre and 1 point on a share nine times in ten, but another choice of orbitals often changes a share by 10 to 60% of itself, and typically moves a centre by 0.1 eV, or by 0.3 for an early metal's d and 0.7 for a metal's p."}, "notes": ["Our DFT code projects the states on free atoms' orbitals, made orthogonal by Löwdin's method, and our own script averages over energy, so counts and shares are approximate.", "A shell's centre is the mean energy of the middle 80% of its filled states, over all its element's atoms, and its marks are the means around their 10% and 90% points. Its count includes its share of the bonds, so a formally empty shell has one too.", "What a shell has below the lowest energy that is counted, as in the 2s bands of N, O and F, is left out, so its count can be short.", "Energies are from the valence-band top, and states are counted down to −12 eV. A shell may have gaps between its marks, so its centre is a mean and needn't be a level. Weight in a distant band can pull a mark far out, and the centre too.", "The shares of the highest filled and the lowest empty state are means over any states that are degenerate with them. Those within 0.3 eV can differ, since a flatter band nearby can outweigh that state.", "The rest of the states lies in shells that aren't named, such as most elements' outer s, or in no orbital, as between the atoms. Most metals' empty p shells aren't projected on, so their neighbours' counts and shares take in part of that weight.", "These states are calculated without spin–orbit coupling, which would split Se 4p.", "The remaining notes are on the crystal's structure and ground state.", "In a crystal of molecules, the gap in r²SCAN+rVV10 was typically 35 to 45% narrower than by G₀W₀ in our tests."], "structure": {"cell": {"a": 6.408, "b": 7.492, "c": 11.626, "alpha": 85.58, "beta": 74.52, "gamma": 77.53}, "sites": [["Fe", "2i", 0.135, 0.0032, 0.2306], ["Fe", "2i", 0.2942, 0.668, 0.2719], ["C", "2i", 0.0456, 0.5927, 0.3325], ["C", "2i", 0.092, 0.21, 0.1488], ["C", "2i", 0.1379, 0.0201, 0.7046], ["C", "2i", 0.163, 0.0979, 0.3575], ["C", "2i", 0.3453, 0.7009, 0.4096], ["C", "2i", 0.467, 0.4518, 0.2388], ["O", "2i", 0.0607, 0.3482, 0.0995], ["O", "2i", 0.116, 0.4591, 0.6313], ["O", "2i", 0.1775, 0.1634, 0.4403], ["O", "2i", 0.3157, 0.0388, 0.6625], ["O", "2i", 0.3782, 0.7223, 0.4991], ["O", "2i", 0.4249, 0.691, 0.7825], ["Se", "2i", 0.2347, 0.774, 0.0828], ["Se", "2i", 0.5059, 0.8634, 0.147]], "relaxed_in": "r²SCAN+rVV10", "starting_structure": "a measured one from the Crystallography Open Database"}, "values": {"filled_shells": {"Fe 3d": {"electrons_per_atom": 6.9, "centre_eV": -1.69, "lower_mark_eV": -5.7, "upper_mark_eV": -0.4}, "C 2p": {"electrons_per_atom": 2.2, "centre_eV": -5.77, "lower_mark_eV": -7.5, "upper_mark_eV": -2.9}, "O 2p": {"electrons_per_atom": 4.4, "centre_eV": -6.06, "lower_mark_eV": -8.7, "upper_mark_eV": -3.2}, "Se 4p": {"electrons_per_atom": 4.0, "centre_eV": -2.77, "lower_mark_eV": -5.0, "upper_mark_eV": -0.8}}, "shares_within_0.3_eV_of_the_valence_band_top_percent": {"Fe 3d": 54, "C 2p": 14, "O 2p": 10, "Se 4p": 4, "the rest": 17}, "shares_within_0.3_eV_of_the_conduction_band_bottom_percent": {"Se 4p": 64, "Fe 3d": 18, "C 2p": 5, "O 2p": 2, "the rest": 11}, "shares_of_the_highest_filled_state_percent": {"Fe 3d": 55, "C 2p": 14, "O 2p": 10, "Se 4p": 5, "the rest": 17}, "shares_of_the_lowest_empty_state_percent": {"Se 4p": 70, "Fe 3d": 14, "C 2p": 4, "O 2p": 2, "the rest": 11}}, "ground_state": {"method": "r²SCAN+rVV10", "program": "our DFT code", "energy_above_hull_meV_per_atom": 285, "magnetic_order": "none"}, "notes_on_the_results": {"notes": ["The remaining notes are on the crystal's structure and ground state.", "Its volume ends 7% smaller than in the measured structure from which it began. The calculation leaves out thermal and zero-point expansion."]}, "run_times": {"this_property": ["Our DFT code, r²SCAN+rVV10 single point with density of states (32 atoms, 48 k-points, 360-point k-mesh for the density of states): 3.7 min on 16 vCPUs (Intel Xeon)."]}}